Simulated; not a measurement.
{"formula": "SrCrO4", "space_group": "I4_1/a", "property": "point defect", "of": {"defect": "F on O's site"}, "method": {"name": "HSE06 supercell at one k-point, with the atoms held where r²SCAN left them after a search in PBEsol, and corrected for its size", "program": "VASP 6.6.1, with our DFT code for the band gap and the permittivities, and pydefect 0.10.1 for the correction"}, "notes": ["Charges from +1 to −1 were calculated, in a supercell of 60 atoms whose images lie 10.3 Å apart. There, at one mean-value k-point, away from Γ, VASP relaxed ten defect structures with PBEsol, and then, with r²SCAN, the best at each charge that the defect held. A relaxation stops, often at its first step in the second functional, once it is predicted to gain under 4 meV more in the first or 8 meV in the second, and that gain is counted. One that runs out of steps may have up to 50 meV left. The size correction (after Kumagai and Oba) uses a static permittivity of 8.1 to 12.0 by axis.", "Each charge's spin was chosen at a k-point that splits degenerate levels, and in PBEsol unless another came close there, so a higher one may be the true one. Only the nearest neighbours are listed, so longer bonds may be left out.", "In such a compound of Cr, HSE06's gap may be too wide as well as too narrow, and the levels' depths err with it.", "The remaining notes are on the crystal's structure and ground state.", "In a chromate or an alkali metal's vanadate, the gap in r²SCAN can be too wide, as four were by 15 to 23% in our tests."], "caution": "Some of these results are doubtful; see the notes after them.", "structure": {"origin_choice": 2, "cell": {"a": 5.189, "c": 12.325}, "sites": [["Sr", "4a", 0, 0.25, 0.125], ["Cr", "4b", 0, 0.25, 0.625], ["O", "16f", 0.1067, 0.0101, 0.6995]], "relaxed_in": "r²SCAN", "starting_structure": "a calculated one from the Open Quantum Materials Database"}, "values": {"host_band_gap_eV": 3.85, "stable_charges": null, "transition_levels": [{"charges": "+1/0", "above_valence_band_eV": 1.96, "below_conduction_band_eV": 1.89}, {"charges": "0/-1", "above_valence_band_eV": null, "below_conduction_band_eV": null}]}, "ground_state": {"method": "r²SCAN", "program": "our DFT code", "energy_above_hull_meV_per_atom": 14, "magnetic_order": "none"}, "notes_on_the_results": {"notes": ["VASP then ran HSE06 on three of the defect's structures and on the perfect cell, with the atoms held. Those are the states that were stable in r²SCAN or might become so, and the hybrid hasn't tested any other charge. The valence-band top is the perfect cell's highest level, moved by r²SCAN's step from its k-point to the true top, and the gap of 3.8 eV is HSE06's by our DFT code.", "The study in r²SCAN has these doubts. At a charge of −1, but for the move of the conduction-band bottom to HSE06's, electrons are bound hardly more deeply than in the perfect crystal, if at all, and may lie on the host. So that charge isn't counted. Whether a charge more negative than 0 is stable isn't known, since that turns on an energy that this method can't give. The hybrid ran only on its structures, so a level beside a charge of −1 isn't settled here either.", "As the Fermi level rises through the gap, the defect's charge seems to go from +1 to 0, then −1. (+1/0) lies 1.96 eV above the valence-band top and 1.89 eV below the conduction-band bottom. (0/−1) isn't settled, and came out 3.42 eV above the valence-band top and 0.43 eV below the conduction-band bottom.", "Counting from the valence-band top, the study from r²SCAN's energies, in the same gap, has (+1/0) at 2.37 eV; (0/−1) at 3.48 eV. Not all of that study's levels are settled.", "At a charge of +1, it has 1 Cr at 1.77 Å, where O had 1 Cr at 1.64 Å. At a charge of 0, with one unpaired electron and 90% of the atoms' spin on one Cr, it has 1 Cr at 1.83 Å and 2 Sr at 2.56 to 2.63 Å, where O had 1 Cr at 1.64 Å and 2 Sr at 2.61 Å. At a charge of −1, with two unpaired electrons and 89% of the atoms' spin on one Cr, it has 1 Cr at 1.88 Å and 2 Sr at 2.54 Å, where O had 1 Cr at 1.64 Å and 2 Sr at 2.61 Å.", "At a charge of −1, HSE06 leaves a force of 1.7 eV/Å, net of any in the perfect cell, on an atom, so that state might gain up to some tenths of an eV by relaxing.", "The remaining notes are on the crystal's structure and ground state.", "The crystal lies 14 meV per atom above another structure of this formula, a measured one (COD 9014695) in space group P2_1/c."], "on_the_method": {"known_error": "Twenty donors' levels were 0.13 eV from measured ones on average, but the eight deeper than 0.1 eV were 0.3 off and the worst 1.2."}}, "run_times": {"this_property": ["Our DFT code, r²SCAN single point (12 atoms, 75 k-points): 6 s on 4 vCPUs (Intel Xeon 6975P-C).", "Our DFT code, HSE06 single point with band energies (12 atoms, 75 k-points, bands at 2 k-points): 30 s on 16 vCPUs (Intel Xeon).", "Our DFT code, r²SCAN single point with band energies (12 atoms, 128 k-points, bands at 4 k-points): 11 s on 4 vCPUs (Intel Xeon).", "Our DFT code, r²SCAN DFPT Γ-point phonons, permittivity and Born charges with their ground state (12 atoms, 128 k-points, further k-points of its own for the field's response): 23 s on 16 vCPUs (AMD EPYC).", "pydefect, finite-size charge corrections, 12 runs: 2 to 3 s each on 4 vCPUs, summing to 27 s.", "Its runs, timed or not, include those on the perfect crystal, and the semilocal search for the defect's structures."]}}